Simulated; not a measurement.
{"formula": "Hf2WMn3", "space_group": "R-3m", "property": "optical response and colour of a metal", "method": {"name": "r²SCAN", "program": "dft", "known_error": "In our tests on 21 metals, its reflectance near 633 nm missed the measured one by 4 percentage points in the median, but by 19 to 28 in copper, TiN and AuAl₂, and in an earlier test by 38 in VN."}, "notes": ["The spectrum is that of independent particles, without local fields or spin–orbit coupling. The free electrons' damping isn't calculated, but taken as 0.1 eV. The transitions between bands are smeared by 0.1 eV, and their lifetimes, which would smooth peaks and dips, are left out.", "A reflectance is a flat surface's at normal incidence, and the colour is that of its mirror reflection in daylight. They and ε are means over polarisations. The film is free-standing and has that mean ε, and the sunlight is AM1.5G. The sphere is far smaller than the wavelength, and a value for a range is a mean over photon energy.", "These are the figures of the magnetic order that is given, and can change much with that order. The plasma energy and colour can be far off if the moments are false.", "The lowest plasmon is taken as the first energy at which ε₁ rises through zero with an ε₂ under 2, or under 5 if that zero is sharp. The strongest peak of energy loss can lie far higher. Over 8 eV ε₁ often grazes zero, so the plasmon can be many eV wide, and another zero could have counted. Its energy hasn't been tested against measurement.", "The remaining notes are on the crystal's structure and ground state.", "r²SCAN can give a metal moments that are too large, or that the real one lacks, and can choose the wrong order."], "structure": {"cell": {"a": 5.169, "c": 12.072}, "sites": [["Hf", "6c", 0, 0, 0.3749], ["W", "3a", 0, 0, 0], ["Mn", "9d", 0.5, 0, 0.5]], "relaxed_in": "r²SCAN", "starting_structure": "a calculated one from the Alexandria database"}, "values": {"unscreened_plasma_energy_of_free_electrons_eV": 3.66, "least_unscreened_plasma_energy_over_polarisations_eV": 3.26, "polarisation_of_plasmon_and_onset": "along c", "lowest_plasmon_eV": 9.85, "interband_onset_eV": null, "reflectance_percent": {"450 nm": 58, "550 nm": 57, "633 nm": 57, "650 nm": 57}, "permittivity_at_633_nm": {"ε1": 7.1, "ε2": 29}, "interband_ε2": {"0.5 eV": 46, "0.75 eV": 38, "1 eV": 32, "1.25 eV": 29, "1.5 eV": 34, "2 eV": 29, "3 eV": 20, "5 eV": 9.2}, "colour_CIELAB": {"L*": 80, "a*": -1, "b*": -1, "C*": 1}, "sunlight_absorbed_by_an_opaque_piece_percent": 42, "daylight_through_a_10_nm_film_percent": 14, "width_of_hyperbolic_range_eV": 0.0, "absorption_of_a_small_sphere_in_water_um2_per_um3": {"400 to 700 nm": 10, "700 to 1350 nm": 3.6}, "mean_interband_ε2_from_800_to_2500_nm": 34}, "ground_state": {"method": "r²SCAN", "program": "dft", "energy_above_hull_meV_per_atom": 70, "magnetic_order": "ferromagnetic"}, "notes_on_the_results": {"notes": ["The free electrons' plasma energy is 3.66 eV (3.3 across c and 4.4 along c). The plasmon is given for light polarised along c, where the crystal conducts best. That polarisation's ε₁ first rises through zero at 0.85 eV, but with an ε₂ of 37 that is too damped to count as a plasmon. The lowest zero that is sharp, or has little loss, is the plasmon at 9.85 eV.", "For light polarised along c, the ε₂ of the transitions between bands is already over 1 at 0.3 eV, the lowest energy that is looked at, so no onset is given. A clear window, in which it stays under 1 just above the plasmon, is looked for only where the plasmon lies under 5 eV.", "The absorption of a small sphere of it in water has no strong, clear peak between 0.5 and 5 eV, but rises to 57 μm² per μm³ by 5 eV. The sphere's plasmon needs ε₁ near −3.5 and a small ε₂.", "From 0.49 eV to 0.84 eV, ε₁ is negative for one polarisation and positive for another, and that is the widest of several such stretches. But to count as hyperbolic it has to be larger in size than ε₂ in both, and no such range is 0.05 eV wide. Within that stretch it comes nearest at 0.66 eV, where ε is 9.5 + 45i across c and −10 + 46i along c."]}, "run_times": {"this_property": ["r²SCAN single point with independent-particle optics (6 atoms, 1,024 k-points, 118 bands, k·p interpolation between the k-points, spin-polarised): 3.0 min on 4 vCPUs (AMD EPYC)."]}}